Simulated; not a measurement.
{"formula": "Ti6PdC4", "space_group": "Cmcm", "property": "electric field gradients and quadrupole couplings", "method": {"name": "r²SCAN", "program": "our DFT code", "known_error": "In our tests on 74 crystals, 83 quadrupole couplings of various elements lay typically 10% from the measured ones, and within 25% four times in five, though small ones can be far off."}, "notes": ["The gradients are for atoms at rest. Vzz is the tensor's principal value of largest size. A coupling is the size of eQVzz/h, for the isotope's tabulated quadrupole moment Q (Stone, IAEA, INDC(NDS)-0833, 2021). A site's number counts its element's sites in the structure's order.", "The gradient at Pd is what is left of large parts that cancel. In our repeats of gradients over 0.3 × 10²¹ V/m² that passed our other checks, our DFT code's and VASP's sizes differed by over a quarter at 3 of 36 sites of Pd and 12 of 55 of Pt."], "caution": "Some of these results are doubtful; see the notes after them.", "structure": {"cell": {"a": 3.097, "b": 10.343, "c": 16.453}, "sites": [["Ti", "4a", 0, 0, 0], ["Ti", "4c", 0, 0.1478, 0.25], ["Ti", "8f", 0, 0.2756, 0.5765], ["Ti", "8f", 0, 0.4625, 0.1479], ["Pd", "4c", 0, 0.837, 0.25], ["C", "8f", 0, 0.091, 0.1216], ["C", "8f", 0, 0.3612, 0.0394]], "relaxed_in": "r²SCAN", "starting_structure": "a calculated one from the Alexandria database"}, "values": {"sites": {"Ti1": {"Vzz_1e21_V_per_m2": -1.44, "asymmetry": 0.66, "Vzz_axis": "along c", "isotope": "49Ti", "quadrupole_coupling_size_MHz": 8.6, "highest_NQR_line_MHz": 1.76}, "Ti2": {"Vzz_1e21_V_per_m2": -5.75, "asymmetry": 0.09, "Vzz_axis": "along c", "isotope": "49Ti", "quadrupole_coupling_size_MHz": 34.4, "highest_NQR_line_MHz": 7.36}, "Ti3": {"Vzz_1e21_V_per_m2": 2.59, "asymmetry": 0.06, "Vzz_axis": "towards a neighbouring C", "isotope": "49Ti", "quadrupole_coupling_size_MHz": 15.5, "highest_NQR_line_MHz": 3.31}, "Ti4": {"Vzz_1e21_V_per_m2": 0.59, "asymmetry": 0.14, "Vzz_axis": "at 80° to its shortest bond (to C)", "isotope": "49Ti", "quadrupole_coupling_size_MHz": 3.54, "highest_NQR_line_MHz": 0.756}, "Pd": {"Vzz_1e21_V_per_m2": -11.6, "asymmetry": 0.19, "isotope": "105Pd", "quadrupole_coupling_size_MHz": 185, "highest_NQR_line_MHz": 55.0}, "C1": {"Vzz_1e21_V_per_m2": 0.44, "asymmetry": 0.56}, "C2": {"Vzz_1e21_V_per_m2": -0.75, "asymmetry": 0.33}}}, "ground_state": {"method": "r²SCAN", "program": "our DFT code", "energy_above_hull_meV_per_atom": 24, "magnetic_order": "none"}, "notes_on_the_results": {"notes": ["At Pd, C1 and C2, a coarser mesh of k-points may change the gradient by up to a quarter, or by 0.04 × 10²¹ V/m² where it is small."]}, "run_times": {"this_property": ["Our DFT code, r²SCAN single point with electric field gradients, 2 runs (22 atoms): 31 s (441 k-points) and 43 s (720 k-points) on 16 vCPUs (Intel Xeon)."]}}